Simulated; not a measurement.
{"fragment": "Ir(cod)Cp", "formula": "IrC13H17", "abbreviations": {"cod": "1,5-cyclooctadiene, C8H12", "Cp": "cyclopentadienyl, C5H5"}, "face": "Ir(211)", "about": "Part of a network of reactions for the thermal atomic layer deposition of Ir on itself. The slab was cut from the crystal at rev-vdW-DF2's lattice (a = 3.859 Å), and is 8.5 Å thick, with its lowest 50% of atoms held. It has (111) terraces three atoms wide, between (100) steps. In rev-vdW-DF2's tests of this slab with Cl, CO and an adatom, a finer k-mesh than the energies' moved an energy of adsorption by up to 0.008 eV (0.4%), a wider cell (where the site was the same) by 0.009 eV (0.5%), and more held layers by 0.02 eV (1.2%), where the percentages are of those energies' mean size.", "method": "Plane-wave PAW DFT. rev-vdW-DF2 made the structures and vibrations, from starts that learned potentials proposed, and r²SCAN+rVV10, optB88-vdW and RPBE are single points on those structures. optB88-vdW is close kin to rev-vdW-DF2, so their agreement shows little, and RPBE has no dispersion, so it binds large fragments too weakly. A star marks what is adsorbed. Each fragment is alone in its cell on a clean face, where a film that grows is crowded and rough. Energies are electronic, with no zero-point energy unless they say so. The slab is Ir120, with its lowest 60 atoms held, in a cell of 1.82 nm² by 30 Å, with a dipole correction. Its k-mesh is 2×2 shifted for structures and 2×2 shifted for energies, which are extrapolated from a Gaussian smearing of 0.2 eV. Each energy had a search for lower electronic states. rev-vdW-DF2's also tested for a magnet, and the other methods have spin only where it found one. Free molecules and solids were relaxed in rev-vdW-DF2 too, in cells and meshes of their own, and each method has one cutoff for them and the slab. Atoms count as bonded within 1.22 times the sum of their covalent radii plus 0.1 Å, and hollows of different stacking aren't told apart. Wavenumbers are with the slab held still, so by the reduced mass the stretch of a bond to one of its atoms is too low, by up to about half where that atom is much the lighter.", "search": "The learned potential PET-MAD relaxed 64 starts, which were made by bringing the free molecule down onto the face, so a form that lies behind a barrier isn't among them. It then tried 32 changes to the lowest. Another learned potential relaxed 96 more starts. DFT relaxed 8 of the proposed structures. Its state came from none of those searches' starts, but from a second search or a saddle's descent.", "known_errors": ["Against 9 binding energies of H, O and small molecules on Ru, Rh and Ir, derived from measurements, the mean absolute error was 0.33 eV (29% of the mean size) in rev-vdW-DF2, 0.49 (43%) in r²SCAN+rVV10, 0.33 (29%) in optB88-vdW and 0.29 (25%) in RPBE. In rev-vdW-DF2, all of them were too strong. RPBE's error is mostly that of NH₃ and two alkanes, which it binds too weakly or not at all. In rev-vdW-DF2, 7 differences between them of over 0.2 eV (0.61 on average) were 25% off, and 100% had the right sign. So rev-vdW-DF2 missed our pass mark (0.2 eV and 25%, with differences under 50% off and 85% right in sign). Trends between faces are barely tested. No measured case had a halogen, a precursor or a large ligand, or was on Mo or a compound.", "In all 26 whole reactions that were checked against tabulated enthalpies (of metal halides, carbonyls and RuO₄), all four methods put the way from the gaseous precursor to the film too far uphill, by a mean 1.6 to 1.9 eV a molecule (47% to 57% of the mean size). Their spread doesn't show this error, and how it's shared among the steps is unknown.", "A random 75 early fragments were searched again, about three times as hard and from another seed. In rev-vdW-DF2 that found a state over 0.1 eV lower (3% of a mean formation energy) in 6 of them, by at most 0.8 eV. The larger ones among them had had about 50 to 65 starts on PET-MAD, where later ones have 112."], "adsorption_energy_eV": {"reaction": "Ir(cod)Cp(g) → Ir(cod)(Cp)*", "rev-vdW-DF2": -4.24, "r²SCAN+rVV10": -4.94, "optB88-vdW": -4.05, "RPBE": -0.86, "range": "4.08 eV, 116% of their mean size (0.89 eV without RPBE)", "signs": "agree"}, "formation_energy_eV": {"reaction": "Ir(solid) + 13 CH4(g) → Ir(cod)(Cp)* + 17.5 H2(g)", "rev-vdW-DF2": 10.09, "r²SCAN+rVV10": 11.11, "optB88-vdW": 10.28, "RPBE": 15.33, "range": "5.24 eV, 45% of their mean size (1.02 eV without RPBE)", "signs": "agree"}, "desorption": {"about": "Whole, by detailed balance with an ideal gas, assuming that every collision sticks with no barrier, on 15 sites a nm². It may react sooner. The adsorbate's atoms vibrate harmonically on a rigid slab, with imaginary modes and those under 50 cm⁻¹ raised to that, which understates the entropy of what is loosely bound.", "°C": [200, 300, 400], "rev-vdW-DF2_zero_point_change_on_adsorbing_eV": -0.09, "free_energy_of_adsorption_at_10_Pa_eV": {"rev-vdW-DF2": [-2.72, -2.39, -2.06], "r²SCAN+rVV10": [-3.42, -3.09, -2.76], "optB88-vdW": [-2.53, -2.2, -1.87], "RPBE": [0.66, 1.0, 1.32]}, "log10_rate_constant_per_s": {"rev-vdW-DF2": [-25.4, -17.4, -11.9], "r²SCAN+rVV10": [-32.8, -23.6, -17.1], "optB88-vdW": [-23.3, -15.8, -10.5], "RPBE": [10.7, 12.3, 13.5], "range": [43.5, 35.9, 30.6], "range_without_RPBE": [9.5, 7.8, 6.6]}}, "in_rev-vdW-DF2": {"bonded": "Ir to 5 Ir; C to 1 Ir (×5)", "bonds_to_the_slab_Å": {"Ir1–Ir(s)": [2.69, 2.72, 2.73, 2.76, 2.84], "C14–Ir(s)": [2.14], "C22–Ir(s)": [2.06], "C24–Ir(s)": [2.21], "C26–Ir(s)": [2.15], "C30–Ir(s)": [2.24]}, "own_bonds_Å": {"Ir1–C2": 2.21, "Ir1–C4": 2.21, "C2–C4": 1.42, "C4–C6": 1.52, "C6–C9": 1.54, "Ir1–C12": 2.22, "C9–C12": 1.53, "C12–C14": 1.49, "C14–C16": 1.51, "C2–C19": 1.5, "C16–C19": 1.54, "C22–C24": 1.5, "C24–C26": 1.5, "Ir1–C28": 2.15, "C26–C28": 1.53, "C22–C30": 1.49, "C28–C30": 1.51}, "bader_charge_e": -0.15, "bader_charges_e": {"Ir1": 0.31, "C2": -0.1, "C4": -0.07, "C6": 0.05, "C9": 0.04, "C12": -0.09, "C14": -0.1, "C16": 0.04, "C19": 0.03, "C22": -0.11, "C24": -0.08, "C26": -0.09, "C28": -0.08, "C30": -0.1}, "work_function_eV": {"clean": 5.53, "with_it": 4.54}, "d_band_centre_of_the_bonded_atoms_when_clean_eV": -2.12, "largest_move_of_a_slab_atom_Å": 0.16, "wavenumbers_cm-1": "72 82 109 127 133 140 167 194 211 220 244 254 273 286 330 352 362 380 417 443 461 529 579 595 615 633 683 723 727 760 772 790 820 841 852 856 863 878 904 919 926 928 954 964 971 993 998 1004 1016 1026 1055 1062 1085 1112 1146 1168 1173 1178 1186 1210 1214 1222 1251 1256 1268 1288 1295 1314 1321 1328 1345 1391 1413 1431 1441 1452 2691 2828 2851 2885 2902 2907 2914 2916 2926 2935 2946 2955 2961 2970 2982 3022 3025", "poses_and_their_eV_above_it_on_the_structures_mesh": [["Ir to 5 Ir; C to 1 Ir (×5)", 0.0], ["Ir to 3 Ir; C to 1 Ir (×4)", 0.24], ["Ir to 3 Ir; C to 2 Ir; H to 1 Ir; C to 1 Ir (×2)", 1.22], ["Ir to 2 Ir; C to 1 Ir", 2.03], ["C to 1 Ir (×4)", 2.24], ["C to 1 Ir (×3)", 2.38]], "structure_Å": "Ir1 0.00 0.00 0.98; C2 0.48 1.94 1.92; H3 1.23 2.43 1.26; C4 1.03 0.90 2.71; H5 2.09 0.69 2.57; C6 0.44 0.59 4.08; H7 1.15 -0.02 4.66; H8 0.34 1.55 4.63; C9 -0.91 -0.12 3.97; H10 -0.78 -1.19 4.21; H11 -1.63 0.26 4.71; C12 -1.55 -0.04 2.57; H13 -2.16 -0.94 2.42; C14 -2.41 1.13 2.22; H15 -3.47 0.95 2.46; C16 -1.95 2.45 2.80; H17 -2.70 3.24 2.58; H18 -1.94 2.35 3.90; C19 -0.58 2.94 2.30; H20 -0.14 3.62 3.04; H21 -0.75 3.57 1.40; C22 -0.13 -4.13 1.54; H23 -0.30 -4.87 2.34; C24 1.25 -4.04 0.98; H25 1.91 -4.89 1.24; C26 1.82 -2.68 1.26; H27 2.68 -2.70 1.94; C28 0.67 -1.86 1.85; H29 0.92 -1.60 2.88; C30 -0.56 -2.73 1.79; H31 -1.28 -2.63 2.62; Ir(s) 0.39 -1.37 -1.36; Ir(s) -0.16 1.31 -1.37; Ir(s) 2.29 0.38 -0.65; Ir(s) -2.41 0.90 0.09; Ir(s) -1.77 -1.92 0.09; Ir(s) -1.39 -4.58 -0.02; Ir(s) 0.96 -4.09 -1.21; Ir(s) 2.82 -2.26 -0.61"}, "notes_on_the_results": {"doubts": ["It has a ring that lies on the slab, and holds its Ir by only one carbon, so it's well on the way to splitting."]}, "run_times": ["a search for a fragment's poses with the learned potential PET-MAD (151 atoms): 768 s on 16 vCPUs (AMD EPYC).", "relaxations with a learned potential, and not DFT (151 atoms): 25 s on one shared H100.", "rev-vdW-DF2 relaxation of a slab, 9 runs (120 to 151 atoms): 117 to 5,283 s each on 16 vCPUs (AMD EPYC, Intel Xeon).", "rev-vdW-DF2 single point on a slab, with a search for lower electronic states, 3 runs (120 to 151 atoms): 68 to 645 s each on 16 vCPUs (AMD EPYC).", "r²SCAN+rVV10 single point on a slab, with a search for lower electronic states, 2 runs (120 to 151 atoms): 256 to 324 s each on 16 vCPUs (AMD EPYC).", "optB88-vdW single point on a slab, with a search for lower electronic states, 2 runs (120 to 151 atoms): 85 to 139 s each on 16 vCPUs (AMD EPYC).", "RPBE single point on a slab, with a search for lower electronic states, 2 runs (120 to 151 atoms): 68 to 77 s each on 16 vCPUs (AMD EPYC).", "rev-vdW-DF2 force constants of an adsorbate by finite differences in the DFT code, 6 runs (151 atoms): 1,381 to 2,107 s each on 16 vCPUs (AMD EPYC)."]}